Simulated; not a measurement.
{"formula": "Co5Ge3", "space_group": "Cmmm", "property": "magnetic moments under pressure", "method": {"name": "r²SCAN, from cells of slightly less and more volume with the shape and atoms relaxed, at 0 K", "program": "dft", "known_error": "In our tests of r²SCAN on three strongly magnetic metals, the net moment's fall with pressure was within 12% of the measured one in two of them, but three times too small in YFe₂, and in 29 crystals whose d ln m/d ln V was 1 or more, another meta-GGA found no magnetic order in half, and typically differed by a factor of two in the rest."}, "notes": ["The remaining notes are on the crystal's structure and ground state.", "r²SCAN puts the magnetic metals Cr, Fe and Co too low in energy beside many of their compounds, so one that has been made can seem unstable, most of all where that element is among its competing phases.", "r²SCAN can give a metal moments that are too large, or that the real one lacks, and can choose the wrong order."], "caution": "Some of these results are doubtful; see the notes after them.", "structure": {"cell": {"a": 6.437, "b": 7.53, "c": 3.809}, "sites": [["Co", "2a", 0, 0, 0], ["Co", "4e", 0.25, 0.25, 0], ["Co", "4h", 0.2936, 0, 0.5], ["Ge", "2b", 0.5, 0, 0], ["Ge", "4j", 0, 0.2059, 0.5]], "relaxed_in": "r²SCAN", "starting_structure": "a calculated one from the Alexandria database"}, "values": {"log_moment_slope_with_log_volume": 2.24, "hydrostatic_bulk_modulus_GPa": 179}, "ground_state": {"method": "r²SCAN", "program": "dft", "energy_above_hull_meV_per_atom": 97, "magnetic_order": "antiferromagnetic"}, "notes_on_the_results": {"notes": ["With 2% less and more volume (steps of 0.02 in ln V), and the shape and atoms relaxed, in the same magnetic order, the pressure changes by +3.75 and −3.41 GPa, which is a bulk modulus of 179 GPa. Each 1% of volume changes a by 0.25%, b by 0.39% and c by 0.36%.", "The integral of the spin density's size, which is 0.57 μB per atom, changes by −4.69% when squeezed and by +4.26% when stretched, so d ln m/d ln V is 2.24.", "Its elastic constants didn't settle whether the structure is mechanically stable, and these results are for it with its symmetry kept.", "The remaining notes are on the crystal's structure and ground state.", "Another structure of this formula, one built by analogy with a form of Ni₅Ge₃, in space group C2/c, lies 19 meV per atom below the crystal."]}, "run_times": {"this_property": ["r²SCAN relaxation in a fixed cell, 6 runs (16 atoms, 500 k-points, spin-polarised): from 38 s (1 step) to 81 s (4 steps) on 16 vCPUs (AMD EPYC), summing to 5.5 min."]}}